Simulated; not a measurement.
{"subject": "A step of wet etching: the Si–O bond of Si(OSiH₃)(OH)₂–OSiH₃, attacked in water by HF₂⁻, with no further water molecules", "context": "The cluster is a free molecule that stands for one site of SiO₂, with no lattice to hold it. The etchant is met in buffered and dilute HF. Clusters and etchants are crossed systematically, so this needn't be a workable etch, and one step's rate isn't a film's etch rate.", "cluster_smiles": "O[Si:1](O)(O[SiH3])[O:2][SiH3]", "etchant_smiles": "[F-:3].F", "numbered_atoms": "1 is the centre, 2 leaves it, and 3 or an atom like it attacks. Protons on N, O, S and halogens are free to move, so the names are of the starting forms.", "total_charge": -1, "method": {"search": "A learned potential (OrbMol-v2), with a correction for the solvent that we fitted to DFT, searched at random for the complexes, intermediates and saddles, with protons passing directly or by way of the other molecules. It kept only paths on which the named etchant breaks the named bond, though a water may bind the centre too, and which leave the cluster's other bonds whole. So an attack by another of the molecules, on another bond or on a capping group may be faster. Most of that search ran on a quicker network that we taught to copy the potential, which then refined the lowest. All structures are closed shells, so no path by way of radicals, or of the solid's own electrons and holes, was searched.", "structures_and_vibrations": "B3LYP-D4 in PySCF, in a C-PCM continuum of water with SMD's radii (but at least 2 Å for metals), then converged the lowest candidates, followed each saddle downhill to both its ends by relaxations in short steps, and gave the vibrations, by differences of its forces. Its basis is def2-SVP on H to F, and def2-TZVP on heavier atoms without the main groups' f functions, with diffuse functions on N, chalcogens and halogens. Every structure, vibration and energy here is from DFT or beyond. ", "energies": "Final energies are single points by PySCF, in the def2-TZVPD basis with density fitting, in SMD's continuum of water at 25 °C, with SMD18's radii for Br and I and at least 2 Å for each metal. Elements past Kr have def2's scalar-relativistic core potentials, and there is no other relativity, no spin–orbit coupling and no counterpoise correction. The second continuum is C-PCM, with 1.2 times the van der Waals radii (1.32 Å for H, and at least 2.4 Å for metals) and no surface tensions. The values in a vacuum are on the same structures. There most ions with two or more negative charges don't bind their last electrons, which only the basis holds in. CCSD(T) is a composite estimate of its basis limit in a vacuum, with ωB97M-V's solvation energy added: Hartree–Fock in quadruple zeta, MP2's correlation extrapolated from triple and quadruple zeta (both by PySCF), and Psi4's DLPNO-CCSD(T) less its local MP2 in triple zeta, with its normal cut-offs, but for a tight one on pairs and looser ones on triples. The bases are jun-cc-pV(n+d)Z for H, B to F and Al to Cl, cc-pwCVnZ for the d block, and aug-cc-pwCVnZ less its highest diffuse shell for the heavier p block, with core potentials from Cu on. The d block's outer cores and the heavier p block's d shells are correlated, and other cores are frozen. On 14 small reactions of ours, the local approximation was 0.014 eV (0.6% of their mean size) from canonical CCSD(T) on average, and at most 0.04 eV (3%), and bound every complex a little too weakly.", "charges_and_bond_orders": "Charges, Wiberg's bond orders (both in intrinsic atomic orbitals) and frontier levels are ωB97M-V's in SMD. Atoms are numbered by their lines in that point's own structure, and angles are in degrees.", "free_energies": "A free energy adds to each method's energy the zero-point and thermal terms of a rigid rotor and harmonic oscillator, with Grimme's free-rotor entropy for soft modes, at 1 mol/L. Each state is the lowest arrangement that was found for it, with no symmetry number or entropy of conformers, so values are for one bond. Changes of conformer and of hydrogen bonds, the moves of protons away from an intermediate's centre or within the reactants' and products' complexes, and a metal's uptake of water are all taken to be fast.", "barriers_and_rates": "The barrier is the largest rise in free energy along the path, from the separate reactants, their complex, or any intermediate that is reached before that rise's top. B3LYP-D4, with estimated thermal terms, judges which minima off the path are so reached. But where such a minimum seemed deep enough to raise the barrier, and its way in lay within about 30 kJ/mol of that top, ωB97M-V at 25 °C settles it for all methods. Every method's barrier is along the path that is lowest by ωB97M-V, which needn't be its own lowest. Rates are Eyring's, with no tunnelling or recrossing. The continuum is that of pure water at 25 °C at every temperature, which is a rough stand-in for a hot or concentrated bath, and its own entropy is counted in the energy. Bringing molecules together costs a gas's entropy here, so a barrier from the separate reactants probably grows too fast with temperature, by roughly 15 kJ/mol in 100 K, and these rates give no reliable activation energy."}, "known_errors": "These calculations missed their check against measurements, in every method. On 31 measured rates of molecules in water, ωB97M-V's barriers are 13 kJ/mol (17%) off on average, which is over a hundredfold in rate. It orders 49 of 53 clearly different pairs of molecules' rates rightly, but its differences are about as far off as the measured ones are large. Against 19 etch rates of Si, Ge and their compounds, each taken as one site's barrier, it's 27 kJ/mol (30%) off, and orders only 16 of 21 clear pairs rightly, so it doesn't predict selectivities. Its 22 activation energies are 30 kJ/mol (51%) too low on average. No molecule tested an oxidation, fluoride's attack on Si, or any bond of Si or Ge but Si–O, and nothing tested HfO₂, ZrO₂, a low-k film or any III–V compound but AlN. For Si–O bonds, ωB97M-V's barriers are 13 kJ/mol (19%) too high on average for four methylsiloxanes with H₃O⁺ and OH⁻, but 30 (30%) too low against six etch rates of silica. The continuum alone hydrates a small ion too weakly, so with few waters the separate reactants lie too high, by tens of kJ/mol where there are none, and the levels above them are too low. The barrier can still be much higher, with so little water to carry a proton or hydrate the group that leaves. In our own tests, three new searches in place of the one, with an earlier and less thorough way of following them up, moved 102 barriers by 4 kJ/mol (6%) on average, 13 of them by over 10, and by at most 26. Converging and vibrating the structures again in a triple-zeta basis on every atom moved 21 smaller cases' barriers by 1.2 kJ/mol (1.4%) on average, and by at most 4. The forces leave out the grid's response. Adding it, on a finer grid, moved 34 structures' free energies by 0.3 kJ/mol on average (0.4% of a typical barrier), and by at most 3.", "separate_reactants": {"about": "The zero of every level is the cluster alone at 1 mol/L, and the etchant together with its waters at 1 mol/L, each in the continuum.", "cluster": {"centre": "Si2", "centre's_charge": 1.96, "centre's_neighbours": [{"atoms": "Si2–O6", "group": "O(Si), which leaves", "length_ang": 1.619, "bond_order": 0.73, "charge": -1.02, "hydrogen_bonds_accepted": 0}, {"atoms": "Si2–O1", "group": "OH", "length_ang": 1.633, "bond_order": 0.76, "charge": -0.91, "hydrogen_bonds_accepted": 0, "angle_from_the_leaving_atom": 105}, {"atoms": "Si2–O3", "group": "OH", "length_ang": 1.636, "bond_order": 0.75, "charge": -0.91, "hydrogen_bonds_accepted": 0, "angle_from_the_leaving_atom": 112}, {"atoms": "Si2–O4", "group": "O(Si)", "length_ang": 1.619, "bond_order": 0.72, "charge": -1.02, "hydrogen_bonds_accepted": 0, "angle_from_the_leaving_atom": 111}], "highest_filled_eV": -11.099, "lowest_empty_eV": 0.637, "imaginary_modes_counted_as_real_per_cm": ["16i"]}, "etchant_with_its_waters": {"molecules": "HF₂⁻", "highest_filled_eV": -11.583}}, "mechanism": "associative: the centre takes a new group, and the bond breaks afterwards", "lowest_path_found": [{"point": "the reactants' complex", "molecules": "Si₃H₈O₄ + HF₂⁻", "free_energy_at_25_C_kJ_per_mol": {"ωB97M-V": -5.1, "PBE0-D3(BJ)": -6.7, "r²SCAN-D4": -13.2, "LC-ωPBE-D3(BJ)": 0.2, "CCSD(T)": -3.9, "ωB97M-V in C-PCM": -4.7}, "energy_without_thermal_terms_by_ωB97M-V_kJ_per_mol": -49.1, "centre": "Si2", "centre's_charge": 1.94, "centre's_neighbours": [{"atoms": "Si2–O6", "group": "O(Si), which leaves", "length_ang": 1.634, "bond_order": 0.7, "charge": -1.03, "hydrogen_bonds_accepted": 0}, {"atoms": "Si2–O1", "group": "OH", "length_ang": 1.631, "bond_order": 0.77, "charge": -0.94, "hydrogen_bonds_accepted": 0, "angle_from_the_leaving_atom": 111}, {"atoms": "Si2–O3", "group": "OH", "length_ang": 1.628, "bond_order": 0.77, "charge": -0.94, "hydrogen_bonds_accepted": 0, "angle_from_the_leaving_atom": 109}, {"atoms": "Si2–O4", "group": "O(Si)", "length_ang": 1.622, "bond_order": 0.72, "charge": -1.02, "hydrogen_bonds_accepted": 0, "angle_from_the_leaving_atom": 109}]}, {"point": "saddle 1", "what": "Between the two ends of its descents, Si2–F8 forms.", "unstable_mode_per_cm": "147i", "that_mode_mostly_changes": ["Si2–F8"], "free_energy_at_25_C_kJ_per_mol": {"ωB97M-V": 26.1, "PBE0-D3(BJ)": 34.8, "r²SCAN-D4": 24.6, "LC-ωPBE-D3(BJ)": 37.0, "CCSD(T)": 29.4, "ωB97M-V in C-PCM": 29.2}, "energy_without_thermal_terms_by_ωB97M-V_kJ_per_mol": -27.0, "centre": "Si2", "centre's_charge": 1.91, "centre's_neighbours": [{"atoms": "Si2–O6", "group": "O(Si), which leaves", "length_ang": 1.675, "bond_order": 0.62, "charge": -1.03, "hydrogen_bonds_accepted": 0}, {"atoms": "Si2–O1", "group": "OH", "length_ang": 1.651, "bond_order": 0.74, "charge": -0.92, "hydrogen_bonds_accepted": 0, "angle_from_the_leaving_atom": 97}, {"atoms": "Si2–O3", "group": "OH", "length_ang": 1.653, "bond_order": 0.73, "charge": -0.91, "hydrogen_bonds_accepted": 0, "angle_from_the_leaving_atom": 98}, {"atoms": "Si2–O4", "group": "O(Si)", "length_ang": 1.647, "bond_order": 0.68, "charge": -1.02, "hydrogen_bonds_accepted": 0, "angle_from_the_leaving_atom": 100}, {"atoms": "Si2–F8", "group": "F", "length_ang": 2.165, "bond_order": 0.23, "charge": -0.64, "hydrogen_bonds_accepted": 1, "angle_from_the_leaving_atom": 177}]}, {"point": "intermediate 1", "what": "an adduct", "molecules": "Si₃H₈O₄F⁻ + HF", "free_energy_at_25_C_kJ_per_mol": {"ωB97M-V": 13.4, "PBE0-D3(BJ)": 21.9, "r²SCAN-D4": 10.1, "LC-ωPBE-D3(BJ)": 23.7, "CCSD(T)": 15.2, "ωB97M-V in C-PCM": 16.1}, "energy_without_thermal_terms_by_ωB97M-V_kJ_per_mol": -44.0, "centre": "Si2", "centre's_charge": 1.9, "centre's_neighbours": [{"atoms": "Si2–O6", "group": "O(Si), which leaves", "length_ang": 1.672, "bond_order": 0.66, "charge": -1.03, "hydrogen_bonds_accepted": 0}, {"atoms": "Si2–O1", "group": "OH", "length_ang": 1.776, "bond_order": 0.52, "charge": -0.84, "hydrogen_bonds_accepted": 1, "angle_from_the_leaving_atom": 92}, {"atoms": "Si2–O3", "group": "OH", "length_ang": 1.676, "bond_order": 0.71, "charge": -0.92, "hydrogen_bonds_accepted": 0, "angle_from_the_leaving_atom": 119}, {"atoms": "Si2–O4", "group": "O(Si)", "length_ang": 1.668, "bond_order": 0.67, "charge": -1.02, "hydrogen_bonds_accepted": 0, "angle_from_the_leaving_atom": 118}, {"atoms": "Si2–F9", "group": "F", "length_ang": 1.764, "bond_order": 0.45, "charge": -0.64, "hydrogen_bonds_accepted": 0, "angle_from_the_leaving_atom": 90}]}, {"point": "saddle 2", "what": "Between the two ends of its descents, Si2–O6 breaks and H18 moves from F8 to O6.", "unstable_mode_per_cm": "147i", "that_mode_mostly_changes": ["Si2–O6"], "free_energy_at_25_C_kJ_per_mol": {"ωB97M-V": 31.5, "PBE0-D3(BJ)": 37.6, "r²SCAN-D4": 25.2, "LC-ωPBE-D3(BJ)": 41.3, "CCSD(T)": 34.8, "ωB97M-V in C-PCM": 33.3}, "energy_without_thermal_terms_by_ωB97M-V_kJ_per_mol": -25.6, "centre": "Si2", "centre's_charge": 1.94, "centre's_neighbours": [{"atoms": "Si2–O6", "group": "OH(Si), which leaves", "length_ang": 2.175, "bond_order": 0.25, "charge": -0.91, "hydrogen_bonds_accepted": 0}, {"atoms": "Si2–O1", "group": "OH", "length_ang": 1.65, "bond_order": 0.74, "charge": -0.91, "hydrogen_bonds_accepted": 0, "angle_from_the_leaving_atom": 84}, {"atoms": "Si2–O3", "group": "OH", "length_ang": 1.636, "bond_order": 0.78, "charge": -0.93, "hydrogen_bonds_accepted": 0, "angle_from_the_leaving_atom": 86}, {"atoms": "Si2–O4", "group": "O(Si)", "length_ang": 1.644, "bond_order": 0.67, "charge": -1.02, "hydrogen_bonds_accepted": 0, "angle_from_the_leaving_atom": 82}, {"atoms": "Si2–F9", "group": "F", "length_ang": 1.661, "bond_order": 0.54, "charge": -0.62, "hydrogen_bonds_accepted": 0, "angle_from_the_leaving_atom": 178}], "other_changing_bonds": [{"atoms": "O6–H18", "length_ang": 1.083, "bond_order": 0.56}, {"atoms": "F8–H18", "length_ang": 1.302, "bond_order": 0.27}]}, {"point": "the products' complex", "molecules": "Si₂H₅O₃F + SiH₄O + F⁻", "free_energy_at_25_C_kJ_per_mol": {"ωB97M-V": 3.1, "PBE0-D3(BJ)": 2.1, "r²SCAN-D4": -7.3, "LC-ωPBE-D3(BJ)": 12.4, "CCSD(T)": 2.3, "ωB97M-V in C-PCM": 4.7}, "energy_without_thermal_terms_by_ωB97M-V_kJ_per_mol": -45.7, "centre": "Si2", "centre's_charge": 1.99, "centre's_neighbours": [{"atoms": "Si2–O6", "group": "OH(Si), which leaves", "length_ang": 3.556, "bond_order": 0, "charge": -0.93, "hydrogen_bonds_accepted": 1}, {"atoms": "Si2–O1", "group": "OH", "length_ang": 1.623, "bond_order": 0.78, "charge": -0.94, "hydrogen_bonds_accepted": 0}, {"atoms": "Si2–O3", "group": "OH", "length_ang": 1.609, "bond_order": 0.82, "charge": -0.97, "hydrogen_bonds_accepted": 0}, {"atoms": "Si2–O4", "group": "O(Si)", "length_ang": 1.612, "bond_order": 0.74, "charge": -1.02, "hydrogen_bonds_accepted": 0}, {"atoms": "Si2–F9", "group": "F", "length_ang": 1.621, "bond_order": 0.6, "charge": -0.6, "hydrogen_bonds_accepted": 0}]}], "barrier": {"at_25_C_kJ_per_mol": {"ωB97M-V": 36.7, "PBE0-D3(BJ)": 44.3, "r²SCAN-D4": 38.4, "LC-ωPBE-D3(BJ)": 41.3, "CCSD(T)": 38.7, "ωB97M-V in C-PCM": 38.0}, "range_over_the_methods_kJ_per_mol": 7.6, "that_range_as_percent_of_ωB97M-V's_barrier": 21, "by_ωB97M-V_it_runs": "from the reactants' complex to saddle 2", "its_parts_by_ωB97M-V_kJ_per_mol": {"energy_in_a_vacuum": 27.2, "the_continuum": -3.7, "zero_point_energy": 5.2, "thermal_enthalpy": -3.9, "minus_T_times_entropy": 11.9}, "the_same_rise_by_the_structures'_B3LYP-D4_kJ_per_mol": 55.2}, "rates": [{"celsius": 25, "barrier_by_ωB97M-V_kJ_per_mol": 36.7, "log10_of_the_rate_per_second_with_1_mol_per_L_of_etchant": {"ωB97M-V": 6.4, "PBE0-D3(BJ)": 5.0, "r²SCAN-D4": 6.1, "LC-ωPBE-D3(BJ)": 5.6, "CCSD(T)": 6.0, "ωB97M-V in C-PCM": 6.1}, "log10_of_the_dilute_rate_constant_from_the_separate_reactants_by_ωB97M-V_L_per_mol_s": 7.3}, {"celsius": 80, "barrier_by_ωB97M-V_kJ_per_mol": 40.3, "log10_of_the_rate_per_second_with_1_mol_per_L_of_etchant": {"ωB97M-V": 6.9, "PBE0-D3(BJ)": 6.0, "r²SCAN-D4": 7.0, "LC-ωPBE-D3(BJ)": 5.5, "CCSD(T)": 6.4, "ωB97M-V in C-PCM": 6.7}}], "net_reaction": {"about": "That bond's reaction with the neutral reagent, between separate molecules in the continuum with no explicit water, each at 1 mol/L but for water, which is pure. Against eight measured equilibria, ωB97M-V's net reactions are 28 kJ/mol (109%) too favourable for the four in which HF replaces a borate's OH, and 6 (47%) off on average for the rest. Against the NBS tables (Wagman et al., J. Phys. Chem. Ref. Data 11, Suppl. 2, 1982), ωB97M-V in SMD hydrates a lone HF 14 kJ/mol (43%) too weakly, and a water 4 kJ/mol (16%) too strongly, which by itself makes the side with HF too high.", "smiles": "F + O[Si](O)(O[SiH3])O[SiH3] >> O[SiH3] + O[Si](O)(F)O[SiH3]", "free_energy_at_25_C_kJ_per_mol": {"ωB97M-V": -26.8, "PBE0-D3(BJ)": -24.6, "r²SCAN-D4": -29.7, "LC-ωPBE-D3(BJ)": -23.0, "CCSD(T)": -25.6, "ωB97M-V in C-PCM": -24.1}, "energy_without_thermal_terms_by_ωB97M-V_kJ_per_mol": -21.8}, "starts_in_the_search": 11621, "series": ["Si–OSiH₃, with OH or OSiH₃ on the centre, in which what changes is the number of OSiH₃ groups on the centre", "Si(OSiH₃)–OSiH₃, with OH or F on the centre, in which what changes is the number of F groups on the centre", "Si(OSiH₃)(OH)₂–OSiH₃ with each etchant"], "structures_ang": {"the separate cluster": ["O -2.441 0.734 0.450", "Si -0.810 0.674 0.385", "O -0.113 2.071 0.872", "O -0.294 0.429 -1.129", "Si 0.935 0.482 -2.228", "O -0.396 -0.566 1.340", "Si 0.429 -1.984 1.510", "H -2.897 1.464 0.005", "H -0.295 2.407 1.763", "H 0.892 1.777 -2.947", "H 2.237 0.339 -1.533", "H 0.745 -0.633 -3.183", "H 1.373 -1.848 2.644", "H 1.174 -2.278 0.263", "H -0.540 -3.069 1.789"], "the reactants' complex": ["O -0.843 -1.552 0.308", "Si -0.029 -0.169 0.595", "O -0.566 0.618 1.915", "O 1.525 -0.563 0.841", "Si 3.102 -0.337 0.423", "O -0.120 0.827 -0.698", "Si -0.107 0.928 -2.341", "F -3.195 0.572 2.060", "F -3.432 -1.230 0.677", "H -1.831 -1.522 0.389", "H -1.548 0.682 2.038", "H 3.675 -1.637 0.006", "H 3.193 0.633 -0.695", "H 3.840 0.181 1.598", "H 0.153 2.338 -2.711", "H -1.420 0.503 -2.882", "H 0.958 0.058 -2.897", "H -3.358 -0.328 1.373"], "saddle 1": ["O 1.357 -0.330 1.836", "Si 0.643 -0.310 0.348", "O 1.036 -1.443 -0.791", "O 0.162 1.163 -0.210", "Si -1.302 1.909 -0.334", "O -0.837 -0.947 0.807", "Si -1.849 -2.157 0.377", "F 2.603 0.425 -0.204", "F 2.982 2.487 -1.256", "H 2.260 0.022 1.815", "H 1.896 -1.280 -1.205", "H -1.896 2.140 1.006", "H -1.072 3.213 -0.999", "H -2.245 1.104 -1.150", "H -3.089 -2.024 1.179", "H -1.243 -3.487 0.647", "H -2.200 -2.083 -1.065", "H 2.795 1.600 -0.800"], "intermediate 1": ["O 1.772 0.926 0.908", "Si 0.130 0.764 0.253", "O -0.129 2.398 0.521", "O -0.171 -0.405 1.404", "Si -1.457 -1.380 1.718", "O 0.696 0.268 -1.239", "Si -0.047 -0.187 -2.635", "F 3.141 -1.006 1.298", "F -1.530 0.611 -0.324", "H 2.305 1.602 0.465", "H -1.005 2.693 0.234", "H -1.810 -2.224 0.550", "H -2.650 -0.607 2.143", "H -1.054 -2.270 2.836", "H 1.028 -0.522 -3.602", "H -0.869 0.907 -3.209", "H -0.898 -1.387 -2.444", "H 2.550 -0.181 1.123"], "saddle 2": ["O 1.534 1.369 -1.172", "Si 1.257 0.406 0.138", "O 2.119 -0.966 0.362", "O -0.189 0.567 0.904", "Si -0.836 1.329 2.210", "O 0.060 -0.754 -1.259", "Si -1.600 -0.705 -1.262", "F 1.333 -2.750 -1.395", "F 2.150 1.337 1.183", "H 1.125 1.049 -1.989", "H 1.922 -1.744 -0.220", "H -2.288 1.037 2.212", "H -0.227 0.821 3.464", "H -0.625 2.794 2.123", "H -2.070 -1.462 -2.451", "H -2.042 0.701 -1.377", "H -2.190 -1.331 -0.054", "H 0.566 -1.699 -1.416"], "the products' complex": ["O 0.127 0.798 -0.996", "Si 0.448 0.711 0.593", "O 0.947 -0.729 1.109", "O 1.509 1.867 0.966", "Si 2.841 2.377 1.789", "O -1.209 -1.417 -1.724", "Si -2.855 -1.494 -1.822", "F 0.017 -2.722 -0.030", "F -0.916 1.093 1.383", "H -0.389 0.039 -1.380", "H 0.579 -1.582 0.668", "H 2.418 2.998 3.066", "H 3.735 1.227 2.064", "H 3.543 3.376 0.952", "H -3.303 -2.843 -2.256", "H -3.282 -0.486 -2.821", "H -3.490 -1.188 -0.513", "H -0.721 -2.025 -1.047"]}, "run_times": ["search by a learned potential (OrbMol-v2) plus a model of solvation, 3 runs (11 to 18 atoms): 97 to 1,093 s each on 16 vCPUs (AMD EPYC).", "convergence of saddles, with the descents to their ends, by B3LYP-D4 in C-PCM water, in PySCF, 2 runs (18 atoms): 364 to 412 s each on 8 vCPUs (AMD EPYC).", "relaxation of the lowest candidates by B3LYP-D4 in C-PCM water, in PySCF, 4 runs (18 atoms): 37 to 331 s each on 8 vCPUs (AMD EPYC, Intel Xeon).", "vibrations by B3LYP-D4 in C-PCM water, in PySCF, 6 runs (15 to 18 atoms): 145 to 344 s each on 16 vCPUs (AMD EPYC, Intel Xeon).", "relaxation of the lowest candidates by B3LYP-D4 in C-PCM water, in PySCF, 6 runs (2 to 15 atoms): 12 to 315 s each on 4 vCPUs (AMD EPYC, Intel Xeon).", "search by a learned potential (OrbMol-v2) plus a model of solvation, 3 runs (2 to 6 atoms): 11 to 18 s each on 4 vCPUs (AMD EPYC).", "vibrations by B3LYP-D4 in C-PCM water, in PySCF, 4 runs (2 to 11 atoms): 6 to 245 s each on 4 vCPUs (AMD EPYC).", "def2-TZVPD single points in PySCF, in four functionals in SMD water, and in ωB97M-V also in C-PCM and a vacuum, 10 runs (2 to 18 atoms): 11 to 453 s each on 4 vCPUs (AMD EPYC)."]}